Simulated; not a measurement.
{"formula": "TlLuS2", "space_group": "R-3m", "property": "electronic permittivity and Born charges", "method": {"name": "HSE06 perturbation theory, with the ions held, on the structure from r²SCAN", "program": "dft", "known_error": "In our tests of HSE06 on 19 crystals without moments, the electronic permittivity was typically 2% from the measured one, and at worst 35% too low."}, "notes": ["The indices and the reflectance, at normal incidence, hold well below the gap and above the vibrations, and the polarisability is by Clausius and Mossotti's relation. A single permittivity is a mean over directions, and the single index and the reflectance follow from the mean electronic permittivity. The principal indices are listed lowest first, and the birefringence is their spread.", "Tensors have x along a and y in the plane of a and b, and a Born tensor is that of the atom at its site's listed position, with a row for each direction of the field.", "The structure's stability wasn't tested in HSE06.", "The values leave out spin–orbit coupling.", "The remaining notes are on the crystal's structure and ground state.", "The gap in r²SCAN is typically 20 to 30% too narrow, by our tests.", "With spin–orbit coupling a gap in r²SCAN is usually too narrow, so it needn't be nearer the real one than the gap without."], "caution": "Some of these results are doubtful; see the notes after them.", "structure": {"cell": {"a": 3.924, "c": 22.548}, "sites": [["Tl", "3a", 0, 0, 0], ["Lu", "3b", 0, 0, 0.5], ["S", "6c", 0, 0, 0.2314]], "relaxed_in": "r²SCAN", "starting_structure": "a calculated one from the Materials Project"}, "values": {"electronic_permittivity": 6.45, "refractive_index": 2.54, "principal_refractive_indices": [2.491, 2.491, 2.633], "birefringence": 0.142, "reflectance_below_the_gap": 0.189, "electronic_polarisability_Å3_per_formula_unit": 15.4, "electronic_permittivity_tensor": [[6.21, 0, 0], [0, 6.21, 0], [0, 0, 6.93]], "born_charges_e": [{"site": "Tl", "mean": 2.15, "tensor": [[1.64, 0, 0], [0, 1.64, 0], [0, 0, 3.17]]}, {"site": "Lu", "mean": 3.66, "tensor": [[4.08, 0, 0], [0, 4.08, 0], [0, 0, 2.82]]}, {"site": "S", "mean": -2.9, "tensor": [[-2.86, 0, 0], [0, -2.86, 0], [0, 0, -2.99]]}]}, "ground_state": {"method": "r²SCAN", "program": "dft", "energy_above_hull_meV_per_atom": 0, "magnetic_order": "none"}, "notes_on_the_results": {"notes": ["Where the gap without exact exchange is narrow or closed, as it is here, HSE06's electronic permittivity can be far off."]}, "run_times": {"this_property": ["HSE06 single point (4 atoms, 49 k-points): 5 s on 16 vCPUs (AMD EPYC).", "HSE06 DFPT permittivity and Born charges with their ground state (4 atoms, 49 k-points, further k-points of its own for the field's response): 40 s on 16 vCPUs (AMD EPYC).", "Together these used 12 vCPU-minutes."]}}